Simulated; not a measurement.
{"formula": "EuAg2", "space_group": "Imma", "property": "electric field gradients and quadrupole couplings", "method": {"name": "r²SCAN", "program": "dft", "known_error": "In our tests on 74 crystals, none a known magnet or with a U, 83 quadrupole couplings lay typically 10% from the measured ones, but small ones can be far off, and in four salts with nearly degenerate d orbitals Fe's Mössbauer splittings were mostly 1.6 to 3 times too large."}, "notes": ["The gradients are for atoms at rest. Vzz is the tensor's principal value of largest size. A coupling is the size of eQVzz/h, for the isotope's tabulated quadrupole moment Q (Stone, IAEA, INDC(NDS)-0833, 2021).", "Spin–orbit coupling is left out, which can move the gradients at and beside Eu. In our tests it moved some heavy elements' by next to nothing, and Bi's in Bi₂Se₃ by over half.", "We haven't compared a gradient at Eu with measurement, so the known error doesn't cover it.", "The gradients are those of the magnetic state, whose order, uneven filling of the orbitals or slight distortion can give a site a gradient or an asymmetry that the structure's symmetry forbids. Where it makes a site's atoms differ, the largest is given. An NQR line leaves out the hyperfine field of that order, which would split it.", "The remaining notes are on the crystal's structure and ground state.", "r²SCAN puts Eu's filled 4f levels too high, which narrows the gap of a compound of divalent Eu or closes it, and its volume can be 5% too small.", "r²SCAN can choose the wrong magnetic order in a metal."], "caution": "Some of these results are doubtful; see the notes after them.", "values": {"sites": {"Eu": {"Vzz_1e21_V_per_m2": 2.8, "asymmetry": 0.86, "Vzz_axis": "along b", "isotope": "151Eu", "quadrupole_coupling_size_MHz": 61.1, "highest_NQR_line_MHz": 16.5}, "Ag": {"Vzz_1e21_V_per_m2": 5.63, "asymmetry": 0.29}}}, "structure": {"cell": {"a": 4.772, "b": 7.439, "c": 8.188}, "sites": [["Eu", "4e", 0, 0.25, 0.0437], ["Ag", "8h", 0, 0.0521, 0.6633]], "relaxed_in": "r²SCAN", "starting_structure": "a measured one from the Crystallography Open Database"}, "ground_state": {"method": "r²SCAN", "program": "dft", "energy_above_hull_meV_per_atom": 0, "magnetic_order": "ferromagnetic", "kind_of_order_is_decided_in_this_method": false}, "notes_on_the_results": {"notes": ["At Ag, a coarser mesh of k-points may change the gradient by up to a quarter, or by 0.04 × 10²¹ V/m² where it is small.", "Where the asymmetry is near 1, Vzz's sign and axis say little.", "The remaining notes are on the crystal's structure and ground state.", "Learned potentials relaxed some other structures of this formula and put them higher, and DFT didn't calculate them, so one may still be lower.", "The magnetic order is undecided, since the lowest states are too close to rank with confidence."]}, "run_times": {"this_property": ["r²SCAN single point with electric field gradients, 2 runs (6 atoms, spin-polarised): 49 s (1,440 k-points) and 92 s (2,880 k-points) on 16 vCPUs (AMD EPYC)."]}}